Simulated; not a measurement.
{"formula": "C18H26Cl2N2", "space_group": "P-1", "property": "orbital make-up of the electronic states", "method": {"name": "r²SCAN+rVV10, with Löwdin's projections of the states", "program": "our DFT code", "known_error": "In our tests on 61 crystals, our DFT code and VASP agreed within 0.05 eV on a centre and 1 point on a share nine times in ten, but another choice of orbitals often changes a share by 10 to 60% of itself, and typically moves a centre by 0.1 eV, or by 0.3 for an early metal's d and 0.7 for a metal's p."}, "notes": ["Our DFT code projects the states on free atoms' orbitals, made orthogonal by Löwdin's method, and our own script averages over energy, so counts and shares are approximate.", "A shell's centre is the mean energy of the middle 80% of its filled states, over all its element's atoms, and its marks are the means around their 10% and 90% points. Its count includes its share of the bonds, so a formally empty shell has one too.", "Energies are from the valence-band top, and states are counted down to −12 eV. A shell may have gaps between its marks, so its centre is a mean and needn't be a level. Weight in a distant band can pull a mark far out, and the centre too.", "The shares of the highest filled and the lowest empty state are means over any states that are degenerate with them. Those within 0.3 eV can differ, since a flatter band nearby can outweigh that state.", "The rest of the states lies in shells that aren't named, such as most elements' outer s, or in no orbital, as between the atoms.", "The remaining notes are on the crystal's structure and ground state.", "In a crystal of molecules, the gap in r²SCAN+rVV10 was typically 35 to 45% narrower than by G₀W₀ in our tests."], "caution": "Some of these results are doubtful; see the notes after them.", "structure": {"cell": {"a": 5.808, "b": 6.084, "c": 12.891, "alpha": 88.61, "beta": 79.3, "gamma": 73.87}, "sites": [["C", "2i", 0.0095, 0.0731, 0.0426], ["C", "2i", 0.0657, 0.3581, 0.1938], ["C", "2i", 0.088, 0.7813, 0.7765], ["C", "2i", 0.0813, 0.0387, 0.6278], ["C", "2i", 0.1167, 0.9213, 0.8549], ["C", "2i", 0.1819, 0.6166, 0.5902], ["C", "2i", 0.1911, 0.3456, 0.0915], ["C", "2i", 0.2083, 0.799, 0.6629], ["C", "2i", 0.4811, 0.7752, 0.6547], ["H", "2i", -0.0085, 0.6266, 0.5896], ["H", "2i", 0.1149, 0.9355, 0.3647], ["H", "2i", 0.095, 0.4747, 0.2484], ["H", "2i", 0.1081, 0.1706, 0.6763], ["H", "2i", 0.1596, 0.0596, 0.5456], ["H", "2i", 0.2374, 0.0297, 0.8341], ["H", "2i", 0.2732, 0.4455, 0.6136], ["H", "2i", 0.2747, 0.2083, 0.9444], ["H", "2i", 0.2677, 0.6403, 0.5095], ["H", "2i", 0.3185, 0.4452, 0.0652], ["H", "2i", 0.4404, 0.2058, 0.4278], ["H", "2i", 0.428, 0.3942, 0.3201], ["H", "2i", 0.4851, 0.0948, 0.2978], ["N", "2i", 0.1623, 0.2068, 0.0193], ["Cl", "2i", 0.4795, 0.7295, 0.1677]], "relaxed_in": "r²SCAN+rVV10", "starting_structure": "a measured one from the Crystallography Open Database"}, "values": {"filled_shells": {"C 2p": {"electrons_per_atom": 2.9, "centre_eV": -4.59, "lower_mark_eV": -9.0, "upper_mark_eV": -1.9}, "H 1s": {"electrons_per_atom": 0.7, "centre_eV": -5.22, "lower_mark_eV": -10.8, "upper_mark_eV": -2.5}, "N 2p": {"electrons_per_atom": 3.4, "centre_eV": -6.56, "lower_mark_eV": -10.7, "upper_mark_eV": -2.0}, "Cl 3p": {"electrons_per_atom": 5.7, "centre_eV": -0.32, "lower_mark_eV": -0.8, "upper_mark_eV": -0.1}}, "shares_within_0.3_eV_of_the_valence_band_top_percent": {"Cl 3p": 91, "C 2p": 6, "N 2p": 1, "the rest": 2}, "shares_within_0.3_eV_of_the_conduction_band_bottom_percent": {"C 2p": 74, "N 2p": 22, "H 1s": 1, "the rest": 3}, "shares_of_the_highest_filled_state_percent": {"Cl 3p": 90, "C 2p": 8, "N 2p": 1, "the rest": 1}, "shares_of_the_lowest_empty_state_percent": {"C 2p": 72, "N 2p": 23, "H 1s": 1, "the rest": 4}}, "ground_state": {"method": "r²SCAN+rVV10", "program": "our DFT code", "energy_above_hull_meV_per_atom": 128, "magnetic_order": "none"}, "notes_on_the_results": {"notes": ["What a shell has below the lowest energy that is counted, as in the 2s bands of N, O and F, is left out, so its count can be short. That limit may run through a band here, so the marks and centres of H 1s and N 2p may depend on it.", "The remaining notes are on the crystal's structure and ground state.", "Its volume ends 6% smaller than in the measured structure from which it began. The calculation leaves out thermal and zero-point expansion."]}, "run_times": {"this_property": ["Our DFT code, r²SCAN+rVV10 single point with density of states (48 atoms, 75 k-points, 500-point k-mesh for the density of states): 2.8 min on 16 vCPUs (Intel Xeon)."]}}